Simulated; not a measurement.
{"series": "O replaced by 2 X (7.3 per nm², or 9/4 for each (1×1) cell of the unreconstructed face), on bare Cu₂O(111)", "what_changes": "the halogen X", "about": "These values are gathered from the members' own records, and the series may have further members that aren't given here. A pair of members is compared in the methods that have both. The methods disagree on it if two put it in opposite orders, each by more than any stated margin, and it's otherwise too close to tell if one is within that margin. Signs are counted likewise. A percentage is null where the mean size is within the margin. Agreement between methods doesn't show that they're right.", "quantities": [{"quantity": "the mean energy of O(surface) + 2 HX(g) → 2 X(surface) + H₂O(g), in eV", "methods_and_checks": ["r²SCAN+rVV10, on the lowest structures that a search on learned potentials and DFT's relaxations found. A mean or a change counts from the starting surface. RPBE, rev-vdW-DF2 and HSE06 are single points on the r²SCAN+rVV10 structures and lattice, and of those only rev-vdW-DF2 has dispersion. The cell keeps the untreated lattice, so a modified layer can be strained. Energies have no zero-point, thermal or spin–orbit terms, and none is a barrier. These values haven't been checked against measurements."], "members": [{"member": "F", "note": "Back bonds broken in the cell, besides those of the atoms that were exchanged: 11. Added atoms that lie beneath a neighbour: 5. Atoms other than H, N, O, S and halogens that lie over 1.2 Å from the starting places that they best match: 3 Cu (up to 1.3 Å). New bonds among the surface's own atoms: 17 Cu–Cu. Its own record lists a doubt.", "r²SCAN+rVV10": -0.82, "RPBE": -0.18, "rev-vdW-DF2": -0.35, "HSE06": -0.49}, {"member": "Cl", "note": "Back bonds broken in the cell, besides those of the atoms that were exchanged: 21. Added atoms that lie beneath a neighbour: 7. Atoms other than H, N, O, S and halogens that lie over 1.2 Å from the starting places that they best match: 13 Cu (up to 4.8 Å; 9 lifted by over 1.5 Å, and at most 4.6). With so many moved, another matching of the atoms could give far fewer broken and new bonds. New bonds among the surface's own atoms: 11 Cu–Cu and 1 Cu–O.", "r²SCAN+rVV10": -1.96, "RPBE": -1.5, "rev-vdW-DF2": -1.8, "HSE06": -2.02}], "agreement": {"margin": 0.03, "all methods": {"on_each_member's_sign": {"agree": 2, "disagree": 0}, "on_each_pair's_order": {"agree": 1, "disagree": 0}}, "RPBE against r²SCAN+rVV10": {"on_each_member's_sign": {"agree": 2, "disagree": 0}, "on_each_pair's_order": {"agree": 1, "disagree": 0}, "mean_difference": 0.55, "mean_absolute_difference_as_percent_of_the_mean_size": 39.6, "mean_absolute_difference_in_changes_between_members_as_percent_of_their_mean_size": 15.8}, "rev-vdW-DF2 against r²SCAN+rVV10": {"on_each_member's_sign": {"agree": 2, "disagree": 0}, "on_each_pair's_order": {"agree": 1, "disagree": 0}, "mean_difference": 0.315, "mean_absolute_difference_as_percent_of_the_mean_size": 22.7, "mean_absolute_difference_in_changes_between_members_as_percent_of_their_mean_size": 27.2}, "HSE06 against r²SCAN+rVV10": {"on_each_member's_sign": {"agree": 2, "disagree": 0}, "on_each_pair's_order": {"agree": 1, "disagree": 0}, "mean_difference": 0.135, "mean_absolute_difference_as_percent_of_the_mean_size": 14.0, "mean_absolute_difference_in_changes_between_members_as_percent_of_their_mean_size": 34.2}}}, {"quantity": "the rise of the vacuum level over the slab's inside, in eV", "methods_and_checks": ["r²SCAN+rVV10, on the lowest structures that a search on learned potentials and DFT's relaxations found. A mean or a change counts from the starting surface. RPBE, rev-vdW-DF2 and HSE06 are single points on the r²SCAN+rVV10 structures and lattice, and of those only rev-vdW-DF2 has dispersion. The cell keeps the untreated lattice, so a modified layer can be strained. Energies have no zero-point, thermal or spin–orbit terms, and none is a barrier. These values haven't been checked against measurements. A rebuilt layer's shift of levels depends on the structure that its search ended in, which all the methods share. In 76 such layers a second search moved it by a mean 22% (0.24 eV) in r²SCAN+rVV10, and by up to 2 eV, with a change of sign. It moved 78 plain overlayers' shifts by a mean 4%, and seven of those by 0.05 to 0.5 eV."], "members": [{"member": "F", "note": "Its own record lists a doubt.", "r²SCAN+rVV10": 0.81, "RPBE": 1.03, "rev-vdW-DF2": 1.06, "HSE06": 0.46}, {"member": "Cl", "r²SCAN+rVV10": 1.31, "RPBE": 1.34, "rev-vdW-DF2": 1.2, "HSE06": 1.59}], "agreement": {"margin": 0.03, "all methods": {"on_each_member's_sign": {"agree": 2, "disagree": 0}, "on_each_pair's_order": {"agree": 1, "disagree": 0}}, "RPBE against r²SCAN+rVV10": {"on_each_member's_sign": {"agree": 2, "disagree": 0}, "on_each_pair's_order": {"agree": 1, "disagree": 0}, "mean_difference": 0.125, "mean_absolute_difference_as_percent_of_the_mean_size": 11.8, "mean_absolute_difference_in_changes_between_members_as_percent_of_their_mean_size": 38.0}, "rev-vdW-DF2 against r²SCAN+rVV10": {"on_each_member's_sign": {"agree": 2, "disagree": 0}, "on_each_pair's_order": {"agree": 1, "disagree": 0}, "mean_difference": 0.07, "mean_absolute_difference_as_percent_of_the_mean_size": 17.0, "mean_absolute_difference_in_changes_between_members_as_percent_of_their_mean_size": 72.0}, "HSE06 against r²SCAN+rVV10": {"on_each_member's_sign": {"agree": 2, "disagree": 0}, "on_each_pair's_order": {"agree": 1, "disagree": 0}, "mean_difference": -0.035, "mean_absolute_difference_as_percent_of_the_mean_size": 29.7, "mean_absolute_difference_in_changes_between_members_as_percent_of_their_mean_size": 126.0}}}, {"quantity": "the energy to take off CuX(g), in eV", "methods_and_checks": ["r²SCAN+rVV10. Each value is one local removal from the lowest structure that a search found, with ligands from within 5 Å. What stays behind was only relaxed, so a value is an upper bound, and can jump by several eV between members with the atom that was within reach and how well its hole heals. All the methods share those structures, so their agreement doesn't make such a jump a trend in etching. None has been checked against a measurement. RPBE, rev-vdW-DF2 and HSE06 are single points on the r²SCAN+rVV10 structures and lattice, and of those only rev-vdW-DF2 has dispersion. The cell keeps the untreated lattice, so a modified layer can be strained. Energies have no zero-point, thermal or spin–orbit terms, and none is a barrier."], "members": [{"member": "F", "note": "Bonds cut: 4 Cu–F. It had 1 of its 1 ligand already. Its own record lists a doubt.", "r²SCAN+rVV10": 3.65, "RPBE": 2.2, "rev-vdW-DF2": 2.94, "HSE06": 2.67}, {"member": "Cl", "note": "Bonds cut: 1 Cu–Cu and 3 Cu–Cl. It had 1 of its 1 ligand already.", "r²SCAN+rVV10": 2.6, "RPBE": 1.44, "rev-vdW-DF2": 2.13, "HSE06": 1.86}], "agreement": {"margin": 0.03, "all methods": {"on_each_member's_sign": {"agree": 2, "disagree": 0}, "on_each_pair's_order": {"agree": 1, "disagree": 0}}, "RPBE against r²SCAN+rVV10": {"on_each_member's_sign": {"agree": 2, "disagree": 0}, "on_each_pair's_order": {"agree": 1, "disagree": 0}, "mean_difference": -1.3, "mean_absolute_difference_as_percent_of_the_mean_size": 41.8, "mean_absolute_difference_in_changes_between_members_as_percent_of_their_mean_size": 27.6}, "rev-vdW-DF2 against r²SCAN+rVV10": {"on_each_member's_sign": {"agree": 2, "disagree": 0}, "on_each_pair's_order": {"agree": 1, "disagree": 0}, "mean_difference": -0.59, "mean_absolute_difference_as_percent_of_the_mean_size": 18.9, "mean_absolute_difference_in_changes_between_members_as_percent_of_their_mean_size": 22.9}, "HSE06 against r²SCAN+rVV10": {"on_each_member's_sign": {"agree": 2, "disagree": 0}, "on_each_pair's_order": {"agree": 1, "disagree": 0}, "mean_difference": -0.86, "mean_absolute_difference_as_percent_of_the_mean_size": 27.5, "mean_absolute_difference_in_changes_between_members_as_percent_of_their_mean_size": 22.9}}}]}